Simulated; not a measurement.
{"formula": "V6WAl2", "space_group": "P-31m", "property": "orbital make-up of the electronic states", "method": {"name": "r²SCAN, with Löwdin's projections of the states", "program": "our DFT code", "known_error": "In our tests on 61 crystals, our DFT code and VASP agreed within 0.05 eV on a centre and 1 point on a share nine times in ten, but another choice of orbitals often changes a share by 10 to 60% of itself, and typically moves a centre by 0.1 eV, or by 0.3 for an early metal's d and 0.7 for a metal's p."}, "notes": ["Our DFT code projects the states on free atoms' orbitals, made orthogonal by Löwdin's method, and our own script averages over energy, so counts and shares are approximate.", "A shell's centre is the mean energy of the middle 80% of its filled states, over all its element's atoms, and its marks are the means around their 10% and 90% points. Its count includes its share of the bonds, so a formally empty shell has one too.", "Energies are from the Fermi level, and states are counted down to −17 eV. A shell may have gaps between its marks, so its centre is a mean and needn't be a level. Weight in a distant band can pull a mark far out, and the centre too.", "Densities of states are of both spins, and are converged to about 5%, except beside narrow peaks and in dips. Those at the Fermi level are averaged over about 0.1 eV, so beside a steep edge they take in its tail.", "The rest of the states lies in shells that aren't named, such as most elements' outer s, or in no orbital, as between the atoms. Most metals' empty p shells aren't projected on, so their neighbours' counts and shares take in part of that weight.", "These states are calculated without spin–orbit coupling, which would split W 5d."], "caution": "The crystal's structure or ground state is in some doubt; see the notes after the results.", "structure": {"cell": {"a": 7.503, "c": 2.599}, "sites": [["V", "6k", 0.3308, 0, 0.344], ["W", "1a", 0, 0, 0], ["Al", "2c", "1/3", "2/3", 0]], "relaxed_in": "r²SCAN", "starting_structure": "a calculated one from the Alexandria database"}, "values": {"filled_shells": {"V 3d": {"electrons_per_atom": 4.0, "centre_eV": -1.36, "lower_mark_eV": -3.3, "upper_mark_eV": -0.2}, "W 5d": {"electrons_per_atom": 5.0, "centre_eV": -2.52, "lower_mark_eV": -3.9, "upper_mark_eV": -0.8}, "Al 3p": {"electrons_per_atom": 2.6, "centre_eV": -3.01, "lower_mark_eV": -6.0, "upper_mark_eV": -0.8}}, "states_at_the_fermi_level_per_eV_per_atom": 1.07, "mean_states_per_eV_per_atom_in_ranges_from_the_fermi_level": {"−1.5 to 0 eV": 1.33, "−0.3 to 0 eV": 1.34, "0 to 0.3 eV": 0.75, "0 to 1.5 eV": 0.67}, "shares_at_the_fermi_level_percent": {"V 3d": 80, "W 5d": 5, "Al 3p": 5, "the rest": 10}, "states_at_the_fermi_level_per_eV_per_atom_of_its_element": {"V 3d": 1.29, "W 5d": 0.49, "Al 3p": 0.24}}, "ground_state": {"method": "r²SCAN", "program": "our DFT code", "energy_above_hull_meV_per_atom": 120, "magnetic_order": "antiferromagnetic", "kind_of_order_is_decided_in_this_method": false}, "notes_on_the_results": {"notes": ["Within 1.5 eV of the Fermi level the density of states, per eV and atom and averaged over about 0.1 eV, is highest (1.59) at −0.75 eV. It stays above half of that from −2.38 to +0.13 eV, which reaches beyond those 1.5 eV. Within 1.5 eV of the Fermi level it is lowest (0.42) at +0.95 eV.", "The remaining notes are on the crystal's structure and ground state.", "The magnetic order is undecided, since the lowest states are too close to rank with confidence. DFT often gives a metal weak moments that the real one lacks, so this one's may not be real."]}, "run_times": {"this_property": ["Our DFT code, r²SCAN single point with density of states (18 atoms, 252 k-points, 1,300-point k-mesh for the density of states, spin-polarised): 53 s on 16 vCPUs (AMD EPYC)."]}}